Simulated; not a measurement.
{"material": "amorphous Si₀.₇Zn₀.₃O₁.₇ on 3C-SiC", "family": "amorphous insulators on silicon, germanium and other cubic channels", "design": {"channel": "3C-SiC", "host": "Si", "guest": "Zn", "share": 0.3, "nitrogen": 0}, "what": "one cell of amorphous Si₀.₇Zn₀.₃O₁.₇", "formula": "Zn13O75Si31", "method": "Quenched from the melt with the learned potential PET-MAD, which also gave the vibrations, and relaxed with its cell in r²SCAN (our DFT code). The gap with vibrations is from one snapshot, so its difference from the gap at rest is noisy. A gap is at Γ. It passes over one filled level for every 20 anions, and up to as many empty ones that are spread over fewer than ten atoms. The optical permittivity is from r²SCAN in VASP.", "check_against_measurements": {"summary": "This method failed its check, against internal photoemission from one group on 12 channels and photoemission from seven groups on silicon. Between channels, a change in the insulator's conduction edge over the channel's valence edge was 0.68 eV off (root mean square), where 0.5 was allowed and predicting no change gives 0.70. A change of insulator was 0.69 eV off for electrons, against 0.64, and 0.87 for holes, against 0.92. Without silica, both were about twice as far off as predicting no change. Against internal photoemission, the conduction edges of insulators other than silica lay 0.5 eV too low on silicon, on average, and 0.5 eV too high on germanium. Barriers for holes were 0.7 eV too high on average, and Al₂O₃'s and HfO₂'s on silicon 0.9 to 2.3 eV too high. Nine of the alloy channels weren't compared, SiGe among them. The channel's gap, which the barrier for electrons subtracts, is unchecked, as are the density, the permittivity and the bonds.", "properties": {}}, "caveats": ["By our own rule, a cell is partly crystallised if its cations' strongest Bragg peak is over half a perfect crystal's. Glassy ones have 0.15 to 0.4 of it, and some lie between.", "The hybrid's gaps of these glasses can miss those of real films by about 2 eV either way. Silica's is 9.9 eV against a measured 8.9 (Afanas'ev and Stesmans, 2000)."], "quench_ps": 14.4, "partly_crystallised": false, "density_g_cm3": 2.784, "optical_permittivity_zz": 2.347, "gap_ev": {"r2scan": 4.211, "hse06": 5.451, "dielectric_dependent_pbe0": 8.044, "dielectric_dependent_pbe0_with_vibrations": 7.763}, "cations": {"Si": {"anions_around": 4.0, "median_bond_angstrom": 1.62}, "Zn": {"anions_around": 3.615, "median_bond_angstrom": 1.968}}, "largest_force_left_ev_angstrom": 0.04, "structure_from_learned_potential": {"lattice_angstrom": [[12.057, 0.0, 0.0], [0.0, 12.057, 0.0], [0.0, 0.0, 12.057]], "sites_fractional": [["O", 0.3197, 0.8469, 0.1389], ["O", 0.1654, 0.4903, 0.1522], ["O", 0.9937, 0.5327, 0.7892], ["O", 0.5551, 0.2974, 0.9776], ["Si", 0.3965, 0.3644, 0.2468], ["O", 0.637, 0.5032, 0.7977], ["Si", 0.5617, 0.6087, 0.7664], ["O", 0.4934, 0.8854, 0.7793], ["Si", 0.3772, 0.4564, 0.7896], ["O", 0.5916, 0.6726, 0.4275], ["O", 0.4631, 0.4861, 0.2591], ["O", 0.9888, 0.8096, 0.2317], ["Si", 0.5734, 0.8363, 0.8767], ["O", 0.0589, 0.9088, 0.6947], ["Si", 0.8137, 0.89, 0.9414], ["O", 0.4353, 0.9925, 0.5911], ["Si", 0.6274, 0.186, 0.9542], ["Si", 0.1663, 0.8306, 0.6932], ["Si", 0.3991, 0.9581, 0.7157], ["Si", 0.1689, 0.7487, 0.447], ["Zn", 0.7493, 0.9567, 0.5473], ["O", 0.9235, 0.1749, 0.1117], ["Zn", 0.6234, 0.9584, 0.2536], ["Si", 0.9513, 0.2556, 0.216], ["O", 0.3112, 0.7748, 0.9361], ["Si", 0.6672, 0.6878, 0.5471], ["Zn", 0.9649, 0.7703, 0.0725], ["O", 0.1027, 0.9955, 0.2195], ["Si", 0.957, 0.4344, 0.8696], ["O", 0.8306, 0.7731, 0.9982], ["O", 0.5559, 0.0888, 0.2113], ["Si", 0.4228, 0.3196, 0.9912], ["O", 0.7868, 0.3884, 0.4329], ["O", 0.1076, 0.8258, 0.998], ["O", 0.4606, 0.2661, 0.3087], ["O", 0.9976, 0.3141, 0.8228], ["Zn", 0.6943, 0.4934, 0.9496], ["Si", 0.5145, 0.3336, 0.6072], ["O", 0.1725, 0.7579, 0.5818], ["O", 0.7895, 0.0957, 0.46], ["O", 0.5373, 0.0848, 0.9436], ["O", 0.942, 0.9715, 0.3732], ["Zn", 0.5123, 0.5326, 0.4239], ["Si", 0.956, 0.9804, 0.7462], ["O", 0.6729, 0.2467, 0.3232], ["O", 0.39, 0.3427, 0.1171], ["O", 0.7916, 0.0597, 0.2366], ["O", 0.5934, 0.7064, 0.854], ["O", 0.0162, 0.447, 0.9918], ["O", 0.1588, 0.6135, 0.9723], ["O", 0.3819, 0.0702, 0.7882], ["Si", 0.1503, 0.4051, 0.2543], ["Zn", 0.3516, 0.7959, 0.2855], ["O", 0.6937, 0.2052, 0.8399], ["O", 0.1559, 0.5127, 0.5706], ["O", 0.3412, 0.989, 0.9862], ["O", 0.4791, 0.4169, 0.5103], ["O", 0.7209, 0.8052, 0.5497], ["O", 0.4505, 0.3667, 0.7217], ["O", 0.0872, 0.4523, 0.3624], ["Zn", 0.7477, 0.1098, 0.728], ["Si", 0.0815, 0.5419, 0.0595], ["O", 0.1258, 0.8642, 0.3958], ["O", 0.9406, 0.1876, 0.3318], ["Zn", 0.1692, 0.3679, 0.6479], ["O", 0.5446, 0.0932, 0.4223], ["Si", 0.5811, 0.5273, 0.1899], ["O", 0.8431, 0.5831, 0.3465], ["O", 0.4298, 0.5794, 0.7748], ["O", 0.6492, 0.322, 0.623], ["O", 0.4982, 0.8378, 0.3066], ["O", 0.3565, 0.2076, 0.9546], ["O", 0.0711, 0.6548, 0.422], ["O", 0.8249, 0.9886, 0.034], ["O", 0.1553, 0.7338, 0.7926], ["O", 0.8529, 0.2423, 0.6737], ["Si", 0.04, 0.9121, 0.3022], ["Si", 0.8315, 0.5189, 0.4601], ["Si", 0.7449, 0.3586, 0.3053], ["Si", 0.8653, 0.0782, 0.3519], ["O", 0.8214, 0.4235, 0.8842], ["O", 0.074, 0.3052, 0.2072], ["Si", 0.3764, 0.8606, 0.0177], ["Zn", 0.1729, 0.9213, 0.1088], ["O", 0.7463, 0.578, 0.5446], ["Si", 0.5572, 0.1728, 0.3128], ["O", 0.2485, 0.4553, 0.7536], ["Si", 0.9826, 0.2296, 0.7193], ["O", 0.8499, 0.3465, 0.223], ["O", 0.2732, 0.3716, 0.2967], ["O", 0.6374, 0.0647, 0.6179], ["Si", 0.601, 0.7526, 0.311], ["Zn", 0.1308, 0.571, 0.7301], ["O", 0.5077, 0.8462, 0.9966], ["Si", 0.813, 0.0979, 0.1066], ["O", 0.3835, 0.4234, 0.9196], ["O", 0.7117, 0.1698, 0.0571], ["Zn", 0.7283, 0.3573, 0.7619], ["O", 0.6669, 0.4591, 0.268], ["O", 0.4671, 0.2092, 0.5835], ["O", 0.9479, 0.5009, 0.5235], ["O", 0.0744, 0.254, 0.626], ["Si", 0.0687, 0.5269, 0.4721], ["O", 0.5774, 0.6585, 0.642], ["O", 0.2833, 0.7117, 0.3924], ["O", 0.6914, 0.9011, 0.8812], ["Si", 0.4045, 0.0886, 0.9188], ["O", 0.9991, 0.1051, 0.7716], ["Si", 0.5221, 0.0907, 0.5557], ["Si", 0.1821, 0.7377, 0.9289], ["O", 0.5863, 0.6572, 0.2173], ["O", 0.9147, 0.9168, 0.8564], ["O", 0.9958, 0.6198, 0.1247], ["Zn", 0.7663, 0.2425, 0.5336], ["O", 0.7055, 0.8326, 0.2972], ["O", 0.2815, 0.8943, 0.7116], ["O", 0.8469, 0.9948, 0.6707], ["O", 0.5934, 0.5045, 0.063], ["Zn", 0.9538, 0.6619, 0.2783]]}, "structure_after_r2scan": {"lattice_angstrom": [[11.693, -0.092, 0.021], [-0.092, 12.135, 0.321], [0.021, 0.321, 12.288]], "sites_fractional": [["O", 0.3182, 0.8123, 0.1336], ["O", 0.1531, 0.4913, 0.1556], ["O", 0.9758, 0.5264, 0.7901], ["O", 0.548, 0.2869, 0.9843], ["Si", 0.396, 0.3645, 0.2397], ["O", 0.6274, 0.5039, 0.8187], ["Si", 0.5565, 0.6102, 0.7786], ["O", 0.4938, 0.8937, 0.7875], ["Si", 0.3625, 0.4632, 0.8014], ["O", 0.5774, 0.6827, 0.4438], ["O", 0.4551, 0.4858, 0.2367], ["O", 0.0214, 0.7933, 0.2178], ["Si", 0.5797, 0.8384, 0.8771], ["O", 0.0609, 0.9171, 0.6762], ["Si", 0.8239, 0.9031, 0.9328], ["O", 0.4561, 0.0219, 0.6139], ["Si", 0.6226, 0.179, 0.9552], ["Si", 0.1681, 0.836, 0.6831], ["Si", 0.4013, 0.9698, 0.7243], ["Si", 0.1901, 0.7394, 0.4475], ["Zn", 0.767, 0.934, 0.5373], ["O", 0.9282, 0.1891, 0.1086], ["Zn", 0.6471, 0.9592, 0.2826], ["Si", 0.9522, 0.2459, 0.2231], ["O", 0.3157, 0.7667, 0.9275], ["Si", 0.6586, 0.6814, 0.5559], ["Zn", 0.9734, 0.7706, 0.0642], ["O", 0.1262, 0.9881, 0.197], ["Si", 0.9504, 0.4234, 0.874], ["O", 0.8281, 0.799, 0.0144], ["O", 0.5778, 0.0875, 0.2275], ["Si", 0.4105, 0.3055, 0.9982], ["O", 0.7837, 0.3947, 0.4394], ["O", 0.1101, 0.8278, 0.9797], ["O", 0.4712, 0.2702, 0.2972], ["O", 0.9942, 0.3073, 0.8283], ["Zn", 0.6974, 0.4881, 0.9642], ["Si", 0.4961, 0.3657, 0.6065], ["O", 0.175, 0.7682, 0.5737], ["O", 0.7699, 0.0194, 0.4071], ["O", 0.5306, 0.0762, 0.952], ["O", 0.9746, 0.9449, 0.3573], ["Zn", 0.4276, 0.5924, 0.4692], ["Si", 0.9553, 0.9807, 0.733], ["O", 0.6816, 0.2417, 0.3472], ["O", 0.371, 0.3288, 0.1182], ["O", 0.8216, 0.0217, 0.2015], ["O", 0.6018, 0.7139, 0.8455], ["O", 0.0147, 0.4388, 0.9913], ["O", 0.1495, 0.6138, 0.9675], ["O", 0.3662, 0.068, 0.8018], ["Si", 0.1486, 0.4046, 0.2606], ["Zn", 0.3512, 0.8028, 0.2846], ["O", 0.6797, 0.2014, 0.836], ["O", 0.1645, 0.5163, 0.57], ["O", 0.3359, 0.9702, 0.9947], ["O", 0.46, 0.4517, 0.5109], ["O", 0.7165, 0.7951, 0.579], ["O", 0.4225, 0.3833, 0.7174], ["O", 0.0871, 0.4534, 0.3661], ["Zn", 0.7477, 0.115, 0.7248], ["Si", 0.0715, 0.5375, 0.0563], ["O", 0.1792, 0.847, 0.3615], ["O", 0.936, 0.1553, 0.3236], ["Zn", 0.1769, 0.376, 0.6574], ["O", 0.5205, 0.1029, 0.428], ["Si", 0.5815, 0.5305, 0.1944], ["O", 0.8419, 0.5863, 0.3469], ["O", 0.4196, 0.5858, 0.7969], ["O", 0.6324, 0.364, 0.6351], ["O", 0.5029, 0.8399, 0.3059], ["O", 0.3435, 0.1923, 0.967], ["O", 0.0866, 0.6549, 0.4186], ["O", 0.8585, 0.0183, 0.9891], ["O", 0.1525, 0.7371, 0.7831], ["O", 0.8502, 0.2483, 0.6752], ["Si", 0.0732, 0.8966, 0.2809], ["Si", 0.8295, 0.5241, 0.462], ["Si", 0.7471, 0.3571, 0.3153], ["Si", 0.8758, 0.034, 0.3254], ["O", 0.8123, 0.4075, 0.8963], ["O", 0.0787, 0.2973, 0.2251], ["Si", 0.38, 0.8385, 0.0183], ["Zn", 0.1849, 0.9269, 0.0774], ["O", 0.745, 0.5791, 0.5453], ["Si", 0.562, 0.173, 0.3186], ["O", 0.2291, 0.4679, 0.7702], ["Si", 0.9813, 0.2328, 0.7223], ["O", 0.8591, 0.3416, 0.2413], ["O", 0.2748, 0.3731, 0.3009], ["O", 0.6562, 0.1333, 0.592], ["Si", 0.6028, 0.749, 0.3214], ["Zn", 0.1131, 0.5747, 0.7291], ["O", 0.515, 0.8348, 0.9964], ["Si", 0.8304, 0.0967, 0.0863], ["O", 0.3733, 0.4087, 0.9224], ["O", 0.7147, 0.1597, 0.051], ["Zn", 0.7051, 0.3639, 0.7774], ["O", 0.6693, 0.4484, 0.259], ["O", 0.4592, 0.2406, 0.5754], ["O", 0.95, 0.5064, 0.5242], ["O", 0.0798, 0.2629, 0.6344], ["Si", 0.0752, 0.5268, 0.4712], ["O", 0.5651, 0.6414, 0.6485], ["O", 0.316, 0.695, 0.4169], ["O", 0.6955, 0.9131, 0.8788], ["Si", 0.3947, 0.079, 0.9289], ["O", 0.9944, 0.1028, 0.767], ["Si", 0.5234, 0.1266, 0.555], ["Si", 0.1809, 0.7358, 0.9179], ["O", 0.5897, 0.6537, 0.2358], ["O", 0.9184, 0.9, 0.8358], ["O", 0.9769, 0.613, 0.1103], ["Zn", 0.7416, 0.2765, 0.5547], ["O", 0.718, 0.8195, 0.3139], ["O", 0.2868, 0.8994, 0.7], ["O", 0.8422, 0.0007, 0.6591], ["O", 0.5995, 0.5279, 0.0673], ["Zn", 0.9484, 0.6571, 0.2616]]}, "run_times": ["r²SCAN and HSE06 on the channel's crystal in our DFT code (8 atoms): 9 s on 16 vCPUs (AMD EPYC).", "melt, quench and vibrations of the glass with PET-MAD, 6 runs (119 atoms): 2,493 to 3,565 s each on 4 vCPUs (AMD EPYC).", "r²SCAN relaxation of the glass in our DFT code, 6 runs (119 atoms): 314 to 859 s each on 16 vCPUs (AMD EPYC).", "levels of the glass in our DFT code, once with HSE06 and twice with dielectric-dependent PBE0, 6 runs (119 atoms): 268 to 503 s each on 16 vCPUs (AMD EPYC, Intel Xeon).", "melt and quench of the insulator on the channel with PET-MAD, 10 runs (247 atoms): 660 to 1,842 s each on 16 vCPUs (AMD EPYC, Intel Xeon).", "r²SCAN relaxation of the stack in our DFT code, 10 runs (247 atoms): 121 to 263 s each on 16 vCPUs (AMD EPYC, Intel Xeon)."]}